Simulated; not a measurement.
{"formula": "AgBiP2O7", "space_group": "P2_1/c", "property": "relaxed structure and formation energy", "method": {"name": "r²SCAN", "program": "dft", "known_error": "On oxides and halides in our tests, it missed measured formation enthalpies by 0.07 eV per atom and volumes by 1% on average. Its competing phases and elements may have used any of our builds. Put on one zero, their energies agreed within 0.13 meV per atom in nine of ten, but about one magnetic run in fifty ended in another state."}, "notes": ["A learned potential took the relaxation's first steps, and DFT finished it. No distortion of lower symmetry was looked for, except any that an order of spins or orbitals brings, so the crystal may be unstable against one.", "The values with spin–orbit coupling rest on a further run, with no atom moved. All the others leave it out. In our tests on four compounds of Pb, formation energies lay 0.12 eV per atom below measured enthalpies on average without the coupling, and 0.03 below with it.", "The hull is built from a list of measured and predicted phases of these elements, in the same method. Most of those were relaxed by a learned potential and then loosely by DFT, which in a few left the potential's cell as it was.", "In our tests the cohesive energies of 22 transition metals missed by 0.4 eV per atom on average, and a compound carries its elements' errors in proportion.", "Without spin–orbit coupling, which lowers free atoms of Tl, Pb, Bi and Po, the cohesive energy is too high.", "A label such as P1 counts that element's sites, in the structure's order.", "The formation energy is relative to fcc Ag, rhombohedral Bi, black P (measured enthalpies usually start from red P or else from white P, which lies higher) and O₂ molecules.", "Our list of phases has no other structure of this formula, so none was compared.", "r²SCAN puts Cu's and Ag's filled d levels too high, so such a compound's gap is typically 0.8 to 1.5 eV too narrow, and can close.", "With spin–orbit coupling a gap in r²SCAN is usually too narrow, so it needn't be nearer the real one than the gap without."], "caution": "Some of these results are doubtful; see the notes after them.", "values": {"formation_energy_eV_per_atom": -1.919, "energy_above_hull_meV_per_atom": 0, "cohesive_energy_eV_per_atom": 4.81, "band_gap_eV": 3.59, "gap_is_direct": true, "least_direct_gap_eV": 3.59, "density_g_per_cm3": 5.52, "volume_Å3_per_atom": 13.42, "magnetic_order": "none", "formation_energy_with_spin_orbit_eV_per_atom": -1.866, "band_gap_with_spin_orbit_eV": 2.88, "least_direct_gap_with_spin_orbit_eV": 2.88, "dimensions_of_bonding": 3, "is_polar": false, "nearest_neighbours_Å": {"P–O": 1.51, "Bi–O": 2.23, "Ag–O": 2.33}, "neighbours": {"Ag": "6 O at 2.33 to 2.73 Å [1 more O at 3.02 Å]", "Bi": "7 O (6 at 2.23 to 2.48 and 1 at 2.90 Å) [1 more O at 3.06 Å]", "P1 and P2": "4 O at 1.51 to 1.62 Å", "O1": "1 P at 1.54 Å, 1 Bi at 2.38 Å and 2 Ag at 2.42 and 2.73 Å", "O2, O6 and O7": "1 P at 1.51 to 1.52 Å, 1 Bi at 2.38 to 2.48 Å and 1 Ag at 2.33 to 2.52 Å", "O3": "1 P at 1.54 Å and 1 Bi at 2.23 Å (P–O–Bi 132°)", "O4": "2 P at 1.60 and 1.62 Å (123° apart)", "O5": "1 P at 1.53 Å, 2 Bi at 2.40 and 2.90 Å and 1 Ag at 2.59 Å"}, "shortest_distances_of_other_pairs_Å": {"Bi–P": 3.22, "Ag–Ag": 3.24, "Ag–Bi": 3.88}, "lowest_mixture_of_other_formulas": [{"formula": "Bi2P4O13", "space_group": "C2/c", "share_of_atoms": 0.576, "formation_energy_eV_per_atom": -2.153, "structure_is_from": "the Materials Project"}, {"formula": "Ag3PO4", "space_group": "C2/c", "share_of_atoms": 0.242, "formation_energy_eV_per_atom": -1.234, "structure_is_by_analogy": true}, {"formula": "BiPO4", "space_group": "P2_1/c", "share_of_atoms": 0.182, "formation_energy_eV_per_atom": -2.089, "structure_is_from": "the Materials Project"}], "energy_above_that_mixture_meV_per_atom": 0}, "structure": {"cell": {"a": 5.294, "b": 8.83, "c": 13.609, "beta": 111.89}, "sites": [["Ag", "4e", 0.1137, 0.1035, 0.4272], ["Bi", "4e", 0.4232, 0.2247, 0.7349], ["P", "4e", 0.0943, 0.5122, 0.3226], ["P", "4e", 0.2711, 0.7435, 0.9664], ["O", "4e", 0.0061, 0.6633, 0.8985], ["O", "4e", 0.1297, 0.1575, 0.8296], ["O", "4e", 0.2099, 0.055, 0.2244], ["O", "4e", 0.2141, 0.578, 0.4409], ["O", "4e", 0.2562, 0.5803, 0.2611], ["O", "4e", 0.3269, 0.7241, 0.0831], ["O", "4e", 0.4921, 0.1983, 0.565]], "relaxed_in": "r²SCAN", "before_relaxation": {"source": "a guess, made by putting other elements into another crystal's structure, and relaxing or resizing it with learned potentials", "space_group": "P2_1/c", "cell": {"a": 5.366, "b": 8.824, "c": 13.679, "beta": 112.42}, "sites": [["Ag", "4e", 0.1109, 0.1123, 0.4258], ["Bi", "4e", 0.4185, 0.2203, 0.7356], ["P", "4e", 0.1007, 0.521, 0.3235], ["P", "4e", 0.2767, 0.7351, 0.9666], ["O", "4e", 0.0083, 0.6587, 0.8996], ["O", "4e", 0.1404, 0.1488, 0.8295], ["O", "4e", 0.2032, 0.061, 0.2209], ["O", "4e", 0.2251, 0.585, 0.4422], ["O", "4e", 0.2531, 0.5919, 0.261], ["O", "4e", 0.3393, 0.7151, 0.0836], ["O", "4e", 0.4952, 0.1882, 0.5671]]}}, "notes_on_the_results": {"notes": ["Through its 6 O, Ag shares edges with 1 Ag, 3 Bi and 1 P, and corners with 1 Bi and 4 P. Through its 7 O, Bi shares edges with 3 Ag and 1 P, and corners with 1 Ag, 2 Bi and 5 P. Through its 4 O, P1 shares an edge with 1 Bi, and corners with 2 Ag, 2 Bi and 1 P (P–O–P 123°). Through its 4 O, P2 shares an edge with 1 Ag, and corners with 2 Ag, 3 Bi and 1 P (P–O–P 123°).", "The Ag₃PO₄ in the mixture lies 12 meV per atom below a measured form, which is in space group P-43n (COD 1007043).", "The relaxed crystal is itself among the listed phases, one built by analogy with a form of LiBiP₂O₇.", "No moments survive from a start with parallel spins.", "The band gap is direct, at Γ.", "Its band edges weren't searched for again with spin–orbit coupling, so its gap with that may be too wide."]}, "run_times": {"relaxation_and_ground_state": ["The learned potential PET-MAD, first guess at the structure, which DFT may not use (44 atoms): 23 s on 4 vCPUs (AMD EPYC).", "r²SCAN single point, 2 runs (44 atoms): 19 s (20 k-points, spin-polarised) and 21 s (60 k-points) on 16 vCPUs (AMD EPYC).", "r²SCAN single point (44 atoms, 12 k-points): 18 s on 4 vCPUs (AMD EPYC).", "r²SCAN relaxation (44 atoms, 20 k-points, 9 steps): 25 s on 16 vCPUs (AMD EPYC).", "r²SCAN single point with band energies, 2 runs (44 atoms, 20 k-points): 12 s (bands at 5 k-points) and 26 s (bands at 53 k-points) on 16 vCPUs (AMD EPYC).", "r²SCAN+SOC single point with band energies (44 atoms, 12 k-points, bands at 11 k-points): 30 s on 16 vCPUs (AMD EPYC).", "Together these used 38 vCPU-minutes."]}}